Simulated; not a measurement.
{"formula": "Ba5Ru2O10", "space_group": "P6_3/mmc", "property": "core-level shift in X-ray photoemission", "of": {"line": "Ba 3d", "reference": "barium, in space group 229"}, "method": {"name": "r²SCAN without spin–orbit coupling, with a core electron taken out of one atom in a supercell of 136 atoms, and the valence electrons relaxed (ΔSCF). Our own script subtracts the reference crystal's result", "program": "VASP 6.6.1, with our DFT code and pydefect 0.10.1 for a charged supercell's images", "known_error": "Our only tests on magnets were ten lines of Fe, Co, Ni, NiO, Co₃Sn₂S₂, CuBi₂O₄ and VN (to which r²SCAN gives moments), of which divalent Cu's lay 1.5 eV below the measured one, and the others from 0.7 below to 0.4 above, while in ionic oxides without moments most lines were about 1 eV too high."}, "notes": ["The spins were started in the crystal's antiferromagnetic order. The reference, barium, is calculated with no moments allowed, so any shift includes what the moments themselves do.", "The hole leaves the supercell charged. The screening part includes a correction of +0.26 eV for its periodic images, with the electrons' permittivity of 5.2 to 6.5 that our DFT code gives in PBEsol+U.", "Counted from the valence band's top, as the known error's measurements of such crystals are too, a shift tells as much of that top as of the atom's charge. Counted from the Fermi level, as most spectra are, the line would lie higher by up to that top's real distance from the conduction band. The top is r²SCAN's, whose error differs between kinds of state, so a small shift between two crystals with unlike tops may be the functional's.", "The sites of Ba are numbered as the structure lists them, and a value without a site is the mean over its atoms.", "A positive shift is a higher binding energy than the reference's. The initial-state part is from the level's depth in the ground state, and the screening part is positive where the hole is screened less well than in the reference. Satellites, vibrations and surfaces are left out.", "The level's depth is from the crystal's own cell, and the screening part from two runs of the supercell with the same settings, with the hole and without. There the hole's atom is a species of its own, and the others may have softer PAW files.", "The reference was calculated at its measured structure.", "The remaining notes are on the crystal's structure and ground state.", "A real form can lie above another if it is made at high pressure or temperature. DFT can also misrank two forms, as r²SCAN puts rutile above anatase, and hcp Co above bcc.", "r²SCAN can choose the wrong magnetic order, or give one to a crystal that really has none."], "caution": "The crystal's structure or ground state is in some doubt; see the notes after the results.", "values": {"binding_energy_from_the_valence_band_top_eV": 778.64, "binding_energy_shift_eV": -1.86, "initial_state_part_eV": -3.47, "screening_part_eV": 1.61, "binding_energy_from_the_valence_band_top_by_site_eV": {"Ba1": 779.38, "Ba2": 778.09, "Ba3": 778.83}, "binding_energy_shift_by_site_eV": {"Ba1": -1.12, "Ba2": -2.41, "Ba3": -1.67}, "initial_state_part_by_site_eV": {"Ba1": -2.88, "Ba2": -4.07, "Ba3": -3.16}, "screening_part_by_site_eV": {"Ba1": 1.76, "Ba2": 1.66, "Ba3": 1.48}, "counted_from": "the valence band's top", "reference_counted_from": "the Fermi level"}, "structure": {"cell": {"a": 5.969, "c": 17.891}, "sites": [["Ba", "2c", "1/3", "2/3", 0.25], ["Ba", "4e", 0, 0, 0.1355], ["Ba", "4f", "1/3", "2/3", 0.0155], ["Ru", "4f", "1/3", "2/3", 0.6733], ["O", "2a", 0, 0, 0], ["O", "6h", 0.813, 0.626, 0.25], ["O", "12k", 0.4878, 0.9756, 0.6165]], "relaxed_in": "r²SCAN", "starting_structure": "a measured one from the Crystallography Open Database"}, "ground_state": {"method": "r²SCAN", "program": "our DFT code", "energy_above_hull_meV_per_atom": 9, "magnetic_order": "antiferromagnetic"}, "notes_on_the_results": {"notes": ["The remaining notes are on the crystal's structure and ground state.", "The crystal lies 9 meV per atom above another structure of this formula, one built by analogy with a form of Ba₅Nb₂O₁₀, in space group C222_1.", "Without a U, the gap in r²SCAN of a compound with moments on an open d shell can be several times too narrow.", "The ground state leaves out spin–orbit coupling, which is strong on Ru, and can change or remove the moments, and with them the order and any gap."]}, "run_times": {"this_property": ["Our DFT code, PBEsol+U DFPT permittivity and Born charges with their ground state (68 atoms, 24 k-points, 64-point k-mesh for the field's response in a reduced basis, spin-polarised): 53 min on 32 vCPUs (Intel Xeon).", "pydefect, image-charge correction: 1 s on 4 vCPUs (Intel Xeon).", "Its runs, timed or not, include those on its reference."]}}